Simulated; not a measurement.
{"material": "amorphous SiO₂/largely crystalline HfO₂ with an oxide layer of 75% Ga and 25% Tl", "family": "dipole layers between amorphous silica and largely crystalline hafnia", "design": {"dopant": "Tl", "codopant": "Ga", "share": 75}, "added_cations_1e14_per_cm2": {"Ga": 5.44, "Tl": 1.81}, "method": "Learned potentials made this structure. NEP89 quenched the two films, and PET-MAD relaxed them, and then, with every mass set to 25 u, melted the middle of the stack at 5000 K, held it at 3200 K for 4.5 ps, cooled it to 1400 K in 9 ps and then to 100 K, and relaxed it. r²SCAN at 500 eV (PAW, Γ point, dipole correction) then relaxed it for up to 12 steps, towards 0.12 eV/Å. Atoms tagged 0 stayed where the potentials put them, and those tagged 2 moved as one body. The undoped stacks' and crystalline oxides' values were calculated beforehand in the DFT code, with the same PAW files. A threshold shift is the vacuum step of a blank, which is the same stack with a layer of HfO₂, less this stack's.", "check_against_measurements": "This method missed its check: for six elements, differences between mean shifts were 0.32 V off, where 0.25 was allowed and predicting no change gives 0.44. That supports a large change's direction, and not its size. The other quantities are unchecked. No measured shift was compared for Ga. No measured shift was compared for Tl.", "limits": "There is no silicon channel, gate metal or fixed charge, and the layer was put at the interface by hand. The potentials have no explicit long-range electrostatics. PET-MAD's energies favour large dipoles more than r²SCAN's do, so it probably exaggerates differences between layers. The slab's free faces can set its gap. The melt's height is fixed by an assumed volume for each oxide, which the added thickness mostly repeats.", "note": "This is one small glass. Its step scatters from glass to glass by 0.6 to 1.2 V, depending on the layer, so only the mean of many is a prediction. A state's shares are as the DFT code divides it among the atoms, and another division would give other shares.", "zero_of_the_shifts": "The blank only adds HfO₂ to HfO₂, which should shift nothing, yet its vacuum step lies 0.26 ± 0.05 V from that of the stack with no layer, for an unknown cause. So the zero of these shifts is unsure by about that much, and those from the blank were mostly more negative than the measured ones.", "threshold_shift_of_all_cells_V": {"mean": -0.435, "standard_error": 0.077, "cells": 125, "mean_from_the_stack_with_no_layer": -0.174}, "r2SCAN": {"vacuum_step_hafnia_less_silica_eV": -0.238, "slab_gap_eV": 3.981, "highest_filled_state_shares": {"O": 0.62, "Si": 0.01, "Hf": 0.02, "Tl": 0.33, "Ga": 0.02}, "lowest_empty_state_shares": {"O": 0.51, "Si": 0.07, "Hf": 0.17, "Tl": 0.14, "Ga": 0.12}, "threshold_shift_V": -1.262, "largest_force_left_eV_per_angstrom": 0.109, "dopants": {"Ga": {"effective_coordination_number": 3.73, "oxygen_bond_angstrom": 1.836, "share_of_its_oxygens_on_Si": 0.71, "share_of_its_oxygens_on_Hf": 0.43}, "Tl": {"effective_coordination_number": 7.13, "oxygen_bond_angstrom": 2.901, "share_of_its_oxygens_on_Si": 0.75, "share_of_its_oxygens_on_Hf": 0.31}}, "Si_O_Si_bridges": 38, "oxygens_on_one_Si": 20, "O_O_bonds": 0}, "structure_from_the_learned_potentials": {"cell_angstrom": [10.5, 10.5, 29.0], "elements": "O Si O O O O Si O O O Si O O O Si O O Si O Si O Si O O O Si O Si Si O Si Si O O O O Si O O O O O Si O O O O O Si Si Si Si O O O O O O O O Si O O Si Si Si O O Si O Si O O Hf O Hf Hf Hf Hf O Hf O Hf Hf O O Hf O Hf O Hf O Hf O O Hf O O O Hf O Hf O O O O O O O O O O Hf O O O O O O O O O O O Hf Hf Hf O Hf O O Hf O O O O Hf O Hf O Hf O O O Tl O Ga O Ga O O O O Ga Ga O O O O Tl Ga Ga", "tags": "010100001001101001000101011101000010001111011110110101011011111010010011112211221221121212112222111112212221122121222111122212211112121112222121111111111111111111", "positions_angstrom": [[2.121, 7.28, 5.398], [6.932, 9.04, 9.99], [10.264, 1.556, 8.133], [3.766, 4.491, 15.501], [2.691, 8.242, 7.888], [8.355, 8.876, 6.953], [4.831, 10.38, 6.282], [0.05, 10.174, 6.172], [5.895, 1.651, 11.213], [6.27, 8.581, 8.52], [0.687, 0.964, 6.909], [1.891, 5.548, 12.014], [1.346, 2.083, 10.022], [10.127, 7.461, 5.769], [0.405, 5.911, 12.668], [0.096, 8.623, 8.185], [5.405, 4.219, 6.548], [9.632, 3.43, 11.578], [1.073, 3.748, 7.738], [0.381, 2.865, 8.892], [3.674, 9.359, 5.703], [5.123, 5.213, 10.349], [3.021, 3.514, 5.875], [8.056, 7.912, 10.356], [0.8, 4.905, 5.414], [3.778, 3.038, 14.723], [1.96, 0.92, 17.379], [2.071, 0.934, 10.947], [0.868, 6.426, 5.982], [9.929, 3.643, 9.945], [1.425, 3.586, 6.163], [3.498, 0.993, 8.504], [4.831, 1.484, 5.808], [4.603, 10.494, 7.874], [7.575, 0.081, 10.13], [6.742, 6.724, 6.791], [9.913, 8.779, 6.723], [4.023, 2.496, 8.107], [3.341, 0.513, 10.004], [9.582, 3.339, 18.469], [0.597, 5.623, 14.225], [4.151, 6.397, 10.897], [6.857, 8.356, 7.035], [2.822, 1.582, 12.203], [2.121, 2.975, 14.54], [8.375, 2.384, 11.494], [4.421, 3.8, 10.544], [1.055, 6.288, 7.6], [3.201, 6.494, 12.155], [7.117, 4.343, 16.496], [1.317, 7.613, 8.49], [4.642, 0.132, 15.677], [0.813, 2.128, 5.76], [2.279, 6.864, 16.09], [2.126, 0.716, 7.652], [1.204, 10.049, 11.297], [0.109, 2.785, 12.737], [6.137, 9.443, 6.039], [6.554, 5.366, 11.098], [1.455, 7.617, 10.089], [1.272, 8.428, 11.497], [7.502, 0.204, 12.835], [3.971, 6.448, 13.601], [5.452, 5.758, 7.161], [7.361, 1.056, 11.488], [3.242, 7.932, 6.37], [4.287, 6.706, 6.554], [5.847, 8.874, 11.219], [4.372, 2.923, 6.563], [5.309, 5.519, 8.768], [0.56, 2.479, 14.275], [5.545, 10.32, 17.043], [4.456, 1.914, 19.164], [3.13, 8.11, 14.726], [2.436, 3.409, 21.581], [4.186, 4.823, 22.067], [2.306, 4.17, 19.363], [9.287, 5.348, 18.878], [4.186, 10.071, 22.08], [5.941, 5.935, 21.786], [5.897, 3.616, 19.391], [9.435, 3.406, 21.585], [0.686, 4.821, 22.067], [3.597, 7.901, 19.708], [6.68, 5.065, 15.1], [2.436, 0.683, 21.784], [1.138, 7.375, 17.814], [4.185, 8.697, 23.552], [1.174, 10.269, 15.955], [7.682, 3.448, 23.539], [2.373, 0.576, 19.2], [4.995, 7.453, 15.803], [9.437, 2.155, 23.169], [2.435, 8.657, 21.597], [4.183, 3.451, 23.538], [0.687, 10.069, 22.08], [7.683, 10.027, 19.837], [0.44, 10.412, 19.884], [7.114, 1.992, 19.316], [9.831, 1.776, 19.731], [7.721, 8.616, 17.304], [7.688, 4.821, 22.07], [0.686, 6.255, 23.598], [9.858, 7.41, 18.95], [4.187, 1.012, 23.597], [5.933, 3.411, 21.583], [5.934, 8.659, 21.597], [2.34, 8.942, 18.609], [7.604, 4.804, 19.917], [0.687, 1.011, 23.598], [0.689, 3.45, 23.537], [4.154, 10.025, 19.975], [2.437, 7.402, 23.176], [1.261, 2.274, 19.66], [7.692, 6.255, 23.6], [9.436, 0.678, 21.789], [5.938, 0.684, 21.786], [0.285, 5.643, 17.257], [7.697, 2.861, 16.19], [1.402, 8.907, 14.513], [0.086, 9.006, 17.028], [9.438, 5.933, 21.782], [9.434, 8.655, 21.595], [4.186, 6.256, 23.596], [5.879, 0.467, 19.112], [7.685, 10.069, 22.082], [5.937, 2.159, 23.167], [8.187, 5.353, 17.197], [1.558, 4.835, 15.929], [9.445, 0.855, 17.875], [2.242, 3.822, 17.491], [2.437, 2.16, 23.166], [4.322, 1.704, 15.496], [2.435, 5.936, 21.782], [0.27, 0.965, 14.678], [0.551, 4.911, 19.986], [9.082, 9.271, 18.533], [7.687, 1.01, 23.602], [9.438, 7.402, 23.176], [0.687, 8.697, 23.552], [5.938, 7.404, 23.178], [5.214, 7.847, 18.703], [7.682, 8.695, 23.553], [2.68, 8.067, 12.339], [8.82, 7.143, 15.157], [4.205, 4.647, 19.975], [5.95, 8.283, 17.132], [3.261, 9.787, 15.929], [6.344, 9.31, 13.016], [0.146, 7.511, 12.276], [2.492, 6.4, 18.982], [6.988, 7.606, 13.317], [9.65, 5.021, 12.043], [7.174, 6.974, 11.638], [9.303, 2.47, 16.856], [10.426, 3.319, 15.554], [5.866, 4.224, 17.525], [4.644, 3.301, 13.424], [5.085, 9.808, 14.316], [6.885, 2.806, 9.013], [5.052, 5.757, 15.026], [4.404, 2.498, 11.826]]}, "structure_after_r2SCAN": {"cell_angstrom": [10.5, 10.5, 29.0], "elements": "O Si O O O O Si O O O Si O O O Si O O Si O Si O Si O O O Si O Si Si O Si Si O O O O Si O O O O O Si O O O O O Si Si Si Si O O O O O O O O Si O O Si Si Si O O Si O Si O O Hf O Hf Hf Hf Hf O Hf O Hf Hf O O Hf O Hf O Hf O Hf O O Hf O O O Hf O Hf O O O O O O O O O O Hf O O O O O O O O O O O Hf Hf Hf O Hf O O Hf O O O O Hf O Hf O Hf O O O Tl O Ga O Ga O O O O Ga Ga O O O O Tl Ga Ga", "tags": "010100001001101001000101011101000010001111011110110101011011111010010011112211221221121212112222111112212221122121222111122212211112121112222121111111111111111111", "positions_angstrom": [[2.121, 7.28, 5.398], [6.856, 9.096, 9.994], [10.264, 1.556, 8.133], [3.441, 4.637, 15.42], [2.691, 8.242, 7.888], [8.355, 8.876, 6.953], [4.831, 10.38, 6.282], [0.05, 10.174, 6.172], [5.754, 1.648, 11.243], [6.27, 8.581, 8.52], [0.687, 0.964, 6.909], [1.671, 5.63, 11.895], [1.347, 2.146, 10.018], [10.127, 7.461, 5.769], [0.181, 6.009, 12.523], [0.096, 8.623, 8.185], [5.405, 4.219, 6.548], [9.456, 3.53, 11.464], [1.073, 3.748, 7.738], [0.381, 2.865, 8.892], [3.674, 9.359, 5.703], [5.02, 5.249, 10.345], [3.021, 3.514, 5.875], [7.964, 7.98, 10.421], [0.8, 4.905, 5.414], [3.492, 3.185, 14.656], [1.598, 1.058, 17.179], [2.02, 0.959, 10.927], [0.868, 6.426, 5.982], [9.854, 3.65, 9.858], [1.425, 3.586, 6.163], [3.498, 0.993, 8.504], [4.831, 1.484, 5.808], [4.603, 10.494, 7.874], [7.469, 0.15, 10.091], [6.742, 6.724, 6.791], [9.913, 8.779, 6.723], [4.023, 2.496, 8.107], [3.298, 0.524, 10.0], [9.169, 3.493, 18.286], [0.324, 5.709, 14.073], [3.975, 6.406, 10.813], [6.857, 8.356, 7.035], [2.742, 1.577, 12.205], [1.847, 3.091, 14.435], [8.202, 2.484, 11.393], [4.358, 3.813, 10.503], [1.055, 6.288, 7.6], [3.001, 6.548, 12.053], [6.801, 4.471, 16.288], [1.317, 7.613, 8.49], [4.364, 0.281, 15.552], [0.813, 2.128, 5.76], [1.942, 6.996, 15.954], [2.126, 0.716, 7.652], [1.075, 10.121, 11.206], [-0.062, 2.92, 12.611], [6.137, 9.443, 6.039], [6.404, 5.449, 11.149], [1.413, 7.652, 10.077], [1.114, 8.509, 11.438], [7.449, 0.254, 12.792], [3.718, 6.501, 13.506], [5.452, 5.758, 7.161], [7.247, 1.112, 11.463], [3.242, 7.932, 6.37], [4.287, 6.706, 6.554], [5.726, 8.955, 11.179], [4.372, 2.923, 6.563], [5.309, 5.519, 8.768], [0.299, 2.598, 14.164], [5.203, 10.454, 16.95], [4.074, 2.097, 18.984], [2.834, 8.191, 14.594], [2.011, 3.583, 21.379], [3.761, 4.998, 21.865], [1.903, 4.319, 19.203], [8.892, 5.501, 18.706], [3.761, 10.245, 21.878], [5.515, 6.11, 21.584], [5.5, 3.801, 19.185], [9.01, 3.58, 21.383], [0.261, 4.995, 21.865], [3.193, 8.055, 19.536], [6.372, 5.178, 14.888], [2.011, 0.858, 21.582], [0.751, 7.511, 17.645], [3.76, 8.871, 23.35], [0.872, 10.368, 15.761], [7.257, 3.622, 23.337], [1.952, 0.723, 19.007], [4.68, 7.596, 15.674], [9.012, 2.329, 22.967], [2.01, 8.831, 21.395], [3.758, 3.626, 23.336], [0.262, 10.243, 21.878], [7.303, 10.2, 19.646], [0.007, 10.548, 19.682], [6.729, 2.181, 19.175], [9.394, 1.932, 19.548], [7.387, 8.736, 17.14], [7.263, 4.995, 21.868], [0.261, 6.429, 23.396], [9.489, 7.555, 18.763], [3.762, 1.186, 23.395], [5.508, 3.585, 21.381], [5.509, 8.833, 21.395], [1.95, 9.089, 18.416], [7.186, 4.991, 19.713], [0.262, 1.185, 23.396], [0.264, 3.624, 23.335], [3.735, 10.196, 19.781], [2.011, 7.576, 22.974], [0.836, 2.412, 19.469], [7.267, 6.429, 23.398], [9.011, 0.852, 21.587], [5.513, 0.858, 21.584], [-0.068, 5.765, 17.087], [7.373, 2.992, 15.976], [1.116, 9.003, 14.324], [-0.264, 9.164, 16.846], [9.012, 6.108, 21.58], [9.009, 8.829, 21.393], [3.761, 6.43, 23.394], [5.485, 0.657, 18.994], [7.26, 10.243, 21.88], [5.512, 2.333, 22.965], [7.844, 5.503, 16.995], [1.244, 4.963, 15.807], [9.047, 1.001, 17.705], [1.878, 3.919, 17.349], [2.012, 2.334, 22.964], [4.027, 1.854, 15.426], [2.01, 6.11, 21.58], [-0.015, 1.077, 14.498], [0.146, 5.072, 19.795], [8.728, 9.428, 18.377], [7.262, 1.184, 23.4], [9.013, 7.576, 22.974], [0.261, 8.871, 23.35], [5.513, 7.578, 22.976], [4.811, 7.98, 18.54], [7.256, 8.87, 23.351], [2.511, 8.136, 12.272], [8.585, 7.289, 15.089], [3.809, 4.823, 19.776], [5.618, 8.432, 17.014], [2.972, 9.924, 15.713], [6.188, 9.441, 12.988], [-0.057, 7.609, 12.141], [2.091, 6.551, 18.823], [6.765, 7.729, 13.324], [9.435, 5.131, 11.866], [7.015, 7.059, 11.673], [8.959, 2.594, 16.677], [10.116, 3.432, 15.407], [5.534, 4.37, 17.302], [4.385, 3.459, 13.374], [4.933, 10.03, 14.216], [6.824, 2.79, 8.973], [4.756, 5.879, 14.959], [4.295, 2.554, 11.829]]}, "run_times": ["melt and quench of 2 cells with the learned potential PET-MAD, 64 runs (162 atoms): 3,101 to 7,456 s each on 4 vCPUs (AMD EPYC, Intel Xeon).", "r²SCAN relaxation, 126 runs (162 atoms): 112 to 1,014 s each on 16 vCPUs (AMD EPYC, Intel Xeon).", "HSE06 single point, 4 runs (162 atoms): 435 to 557 s each on 16 vCPUs (AMD EPYC)."]}